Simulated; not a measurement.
{"formula": "PtSn4", "space_group": "Ccce", "property": "optical response and colour of a metal", "method": {"name": "r²SCAN", "program": "dft", "known_error": "In our tests on 21 metals, its reflectance near 633 nm missed the measured one by 4 percentage points in the median, but by 19 to 28 in copper, TiN and AuAl₂, and in an earlier test by 38 in VN."}, "notes": ["The spectrum is that of independent particles, without local fields or spin–orbit coupling. The free electrons' damping isn't calculated, but taken as 0.1 eV. The transitions between bands are smeared by 0.1 eV, and their lifetimes, which would smooth peaks and dips, are left out.", "A reflectance is a flat surface's at normal incidence, and the colour is that of its mirror reflection in daylight. They and ε are means over polarisations. The film is free-standing and has that mean ε, and the sunlight is AM1.5G. The sphere is far smaller than the wavelength, and a value for a range is a mean over photon energy.", "The lowest plasmon is taken as the first energy at which ε₁ rises through zero with an ε₂ under 2, or under 5 if that zero is sharp. The strongest peak of energy loss can lie far higher. Over 8 eV ε₁ often grazes zero, so the plasmon can be many eV wide, and another zero could have counted. Its energy hasn't been tested against measurement.", "The remaining notes are on the crystal's structure and ground state.", "r²SCAN puts grey tin, the reference for Sn, about 0.1 eV per atom too far below white tin, the metal (against the real difference in Mehl et al., arXiv:2010.07168). So a metal's formation energy can be about 0.1 eV too high for each Sn atom, as our fit to measured intermetallics also finds, with a wide scatter. That changes its energy above the hull only where elemental Sn is a competing phase."], "structure": {"origin_choice": 2, "cell": {"a": 6.465, "b": 11.516, "c": 6.433}, "sites": [["Pt", "4a", 0, 0.25, 0.25], ["Sn", "16i", 0.1679, 0.1241, 0.5848]], "relaxed_in": "r²SCAN", "starting_structure": "a measured one from the Crystallography Open Database"}, "values": {"unscreened_plasma_energy_of_free_electrons_eV": 3.82, "least_unscreened_plasma_energy_over_polarisations_eV": 3.66, "polarisation_of_plasmon_and_onset": "none, as they are those of the mean ε", "lowest_plasmon_eV": 14.56, "interband_onset_eV": null, "reflectance_percent": {"450 nm": 68, "550 nm": 66, "633 nm": 66, "650 nm": 66}, "permittivity_at_633_nm": {"ε1": -7.4, "ε2": 35}, "interband_ε2": {"0.5 eV": 99, "0.75 eV": 71, "1 eV": 56, "1.25 eV": 50, "1.5 eV": 46, "2 eV": 34, "3 eV": 19, "5 eV": 6.1}, "plasmonic_quality_−ε1/ε2_at_633_nm": 0.21, "colour_CIELAB": {"L*": 85, "a*": 0, "b*": -1, "C*": 1}, "sunlight_absorbed_by_an_opaque_piece_percent": 32, "daylight_through_a_10_nm_film_percent": 12, "width_of_hyperbolic_range_eV": 0.0, "absorption_of_a_small_sphere_in_water_um2_per_um3": {"400 to 700 nm": 9.0, "700 to 1350 nm": 3.0}, "mean_interband_ε2_from_800_to_2500_nm": 62}, "ground_state": {"method": "r²SCAN", "program": "dft", "energy_above_hull_meV_per_atom": 43, "magnetic_order": "none"}, "notes_on_the_results": {"notes": ["The free electrons' plasma energy is 3.82 eV (3.7 along a, 3.8 along b and 4.0 along c). The mean ε₁ first rises through zero at 1.06 eV, but with an ε₂ of 55 that is too damped to count as a plasmon. The lowest zero that is sharp, or has little loss, is the plasmon at 14.56 eV.", "The mean ε₂ of the transitions between bands is already over 1 at 0.3 eV, the lowest energy that is looked at, so no onset is given. A clear window, in which it stays under 1 just above the plasmon, is looked for only where the plasmon lies under 5 eV.", "At 633 nm, depending on the polarisation, it reflects 62% along a, 70% along b and 66% along c, a contrast of 8 points.", "The absorption of a small sphere of it in water has no strong, clear peak between 0.5 and 5 eV, but rises to 72 μm² per μm³ by 5 eV. The sphere's plasmon needs ε₁ near −3.5 and a small ε₂.", "From 0.85 eV to 1.63 eV, ε₁ is negative for one polarisation and positive for another, and that is the widest of several such stretches. But to count as hyperbolic it has to be larger in size than ε₂ in both, and no such range is 0.05 eV wide. Within that stretch it comes nearest at 1.00 eV, where ε is −9.9 + 60i along a, 9.3 + 61i along b and −2.6 + 52i along c."]}, "run_times": {"this_property": ["r²SCAN single point with independent-particle optics (10 atoms, 256 k-points, 77 empty bands): 44 min on 4 vCPUs (Intel Xeon)."]}}